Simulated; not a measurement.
{"formula": "TlUSeS2", "space_group": "Pmmn", "property": "magnetic ground state among collinear orders", "method": {"name": "r²SCAN+rVV10", "program": "dft", "known_error": "On compounds of Ce, Yb and the actinides in our tests, it told rightly whether a magnet has a net moment or is an antiferromagnet in 29 of 41, and gave moments to 30 of 43 that have no magnetic order. Its competing phases and elements may have used any of our builds. Put on one zero, their energies agreed within 0.13 meV per atom in nine of ten, but about one magnetic run in fifty ended in another state."}, "notes": ["The moments are spins alone, and a site's is that within a sphere whose radius is about 0.4 of its atom's shortest bond.", "The values with spin–orbit coupling rest on a further run, with no atom moved and the spins started along c. All the others leave it out. A small change in an actinide's spin doesn't show that the coupling matters little.", "A partly filled 5f shell has several states in r²SCAN, and a calculation can end in one that is up to 0.1 eV per atom above the lowest, with another gap and another ranking of the magnetic orders.", "The moments on uranium are the spins alone, without the orbital moment, which opposes the spin and is usually as large or larger. The real moments on uranium, and their order, may be quite different, or they may vanish.", "r²SCAN puts the filled 5f levels of uranium too high and the empty ones too low, so the real gap may be much wider than r²SCAN's.", "With spin–orbit coupling a gap in r²SCAN+rVV10 is usually too narrow, so it needn't be nearer the real one than the gap without."], "caution": "Some of these results are doubtful; see the notes after them.", "structure": {"origin_choice": 2, "cell": {"a": 4.192, "b": 6.592, "c": 9.479}, "sites": [["Tl", "2a", 0.25, 0.25, 0.1202], ["U", "2b", 0.25, 0.75, 0.395], ["Se", "2b", 0.25, 0.75, 0.1139], ["S", "4e", 0.25, 0.5027, 0.6338]], "relaxed_in": "r²SCAN+rVV10", "starting_structure": "a calculated one from the Alexandria database"}, "values": {"magnetic_order": "ferromagnetic", "kind_of_order_is_decided_in_this_method": false, "net_moment_μB_per_formula_unit": 1.0, "magnetisation_T": 0.089, "site_moments_μB": {"U": 1.27, "Se": -0.11, "S": -0.1}, "with_spin_orbit": {"sizes_of_spin_moments_μB": {"U": 1.13}, "net_spin_moment_μB_per_formula_unit": 0.92}, "without_it_on_the_same_k_points": {"sizes_of_spin_moments_μB": {"U": 1.27}, "net_spin_moment_μB_per_formula_unit": 1.0}, "list_of_orders": [{"order": "parallel spins", "energy_meV_per_magnetic_atom": 0}, {"order": "spins opposed in none of the U–U pairs at 4.19 Å, none at 4.38 Å and all at 8.45 Å", "energy_meV_per_magnetic_atom": 0.4}, {"order": "spins opposed in none of the U–U pairs at 4.19 Å, 1/4 at 4.38 Å and 3/4 at 8.45 Å", "energy_meV_per_magnetic_atom": 3.7}, {"order": "spins opposed in all of the U–U pairs at 4.19 Å, half at 4.38 Å and half at 8.45 Å", "energy_meV_per_magnetic_atom": 5.3}]}, "ground_state": {"method": "r²SCAN+rVV10", "program": "dft", "energy_above_hull_meV_per_atom": 54}, "notes_on_the_results": {"notes": ["By their coarse meshes of k-points, the list's energies can be several meV off.", "The crystal's relaxation moved far from the starting structure.", "The crystal's relaxation began in space group P2_1/m with 10 atoms in the primitive cell, and ended within 0.03 Å of the higher symmetry of space group Pmmn.", "The crystal's strongest bonds, judged by their lengths, formed layers before its relaxation, and now form a three-dimensional network.", "The magnetic order is undecided, since the lowest states are too close to rank with confidence. One of them has opposed spins and no net moment, and the values are for another.", "This is the lowest state found from 14 collinear starts. The list's distances and energies, per U, are from rougher runs with fewer k-points, on the structure relaxed from parallel spins. With the two compared states relaxed and with the full k-points, the best other state lies 0.8 meV per U higher. The list leaves out further states, from +6.8 up."]}}